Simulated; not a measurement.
{"formula": "Mn(OH)2", "space_group": "P-3m1", "property": "altermagnetism and spin splitting", "method": {"name": "r²SCAN+U+rVV10 (U = 1.7 eV on Mn)", "program": "dft", "known_error": "Its classing of a given order agreed with a second analysis for all 137 antiferromagnets in our tests, so it is as sure as the calculated order and structure."}, "notes": ["These values belong to the calculated collinear order, which may well not be the real one, and another order would have others.", "The remaining notes are on the crystal's structure and ground state.", "In our tests on oxides of divalent Mn or Ni, the gap in r²SCAN with a U was mostly too narrow, by up to 1.8 eV.", "r²SCAN+U+rVV10 can choose the wrong magnetic order, or give one to a crystal that really has none."], "structure": {"cell": {"a": 3.316, "c": 4.593}, "sites": [["Mn", "1a", 0, 0, 0], ["O", "2d", "1/3", "2/3", 0.2344], ["H", "2d", "1/3", "2/3", 0.4444]], "relaxed_in": "r²SCAN+U+rVV10 (U = 1.7 eV on Mn)", "starting_structure": "a calculated one from the Materials Project"}, "values": {"is_altermagnet": false, "largest_spin_moment_within_a_sphere_μB": 4.29}, "measured": ["Measured: ordered moment 4.95 μB (powder, for Mn, low-temperature magnetic structure determination).", "Measured: ordered moment 4.9 μB (trigonal, for Mn, 4.2 K)."], "ground_state": {"method": "r²SCAN+U+rVV10", "program": "dft", "energy_above_hull_meV_per_atom": 0, "magnetic_order": "antiferromagnetic"}, "notes_on_the_results": {"notes": ["In the calculated order, spins are opposed in 2/3 of the Mn–Mn pairs at 3.32 Å and in all at 4.59 Å. The real crystal's pattern can be another.", "It isn't an altermagnet, since a translation takes one spin's atoms to the other's, which makes the two spins' bands the same at every k-point. None of the orders that were searched is one."]}}